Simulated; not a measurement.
{"material": "BaZn2", "space_group": "C2/c (15)", "method": "Plane-wave PAW DFT in our DFT code, on a perfect, fully ordered crystal, which may really be disordered, or stable only at another pressure or temperature. The main method, r²SCAN, relaxed it at 0 K within its space group, and searched its primitive cell for a lower electronic or magnetic state. Its Fermi surface is in r²SCAN, PBEsol, LAK (the meta-GGA of Lebeda, Aschebrock and Kümmel), HSE06 and r²SCAN with spin–orbit coupling, all from that structure and any moments, with no further search. Spin–orbit coupling is left out unless it's named. The interpolated bands were cut into sheets at a row of energies, for a thermal mean at 295 K, and Chambers's formula was summed over the electrons' semiclassical orbits on them, without magnetic breakdown. Except in any section on phonons, the scattering isn't calculated. Every state is assumed to have either the same mean free path λ or the same relaxation time, whose size then cancels from the weak-field Hall coefficient. In r²SCAN, PBEsol, LAK, HSE06 and r²SCAN with spin–orbit coupling the sheets are the program's coarser ones, since the run with the usual ones failed. The Hall tensors for assumed scattering in r²SCAN, PBEsol, LAK, HSE06 and r²SCAN with spin–orbit coupling, at 295 K, and any bands' parts of them, come instead from further runs, in which our own code summed the weak-field limit of Chambers's formula over the sheets' triangles, with no orbits. Those sheets were cut at the usual accuracy, though in PBEsol and r²SCAN with spin–orbit coupling without the program's optional refinement.", "definitions": "The Hall tensor R is that of E = (R B) × J, and is negative for electrons. Its mean is a third of its trace. The Hall density is 1/|eR|, from that mean, and counts the carriers only for a single round pocket. ρλ is the resistivity times an equal path, and its mean is that of the mean conductivity. The Hall mobility is the size of the mean R over the mean resistivity, so in an anisotropic metal it mixes directions. It's left out where the anisotropy is extreme, or puts it above the mobility for every choice of axes. The ballistic conductance is per area of the named plane. x lies along a, y in the plane of a and b, and z at right angles to both.", "tests": "Our tests, as shares of a Hall tensor's largest component (or of 0.5e-10 m³/C, if that is more), for assumed scattering: in the main method, finer meshes and sheets moved about 4,000 metals' tensors at 0 K by a median 0.3%, about one in 100 by over 10%, and the worst by 56%. Our own sum over the triangles stands in for the orbits where the usual sheets failed, where ρλ differs over tenfold between directions, or where the tensors at 0 and 295 K lie very far apart. In PBEsol, VASP with BoltzTraP2 repeated 131 cells of up to 8 atoms within a median 2.5% for equal paths and 5% for equal times, though a tenth were over about 20% off, and the worst 73%. The finer settings moved the mean transverse magnetoresistance at 100 T nm by a median 0.3% of itself and up to 20%, where it's over 0.001%. HSE06's k-mesh is twice as coarse as the others', and neither it nor the phonons' meshes were tested.", "lab_check": "Our Hall coefficients missed their lab check, which was fixed beforehand for equal paths. In 15 nonmagnetic compounds at room temperature, two of them silicides and none an aluminide, the main method's differed from the measured ones by a median 59%, with one sign wrong, and 5 of 14 elements' signs were wrong too. For equal times the compounds' differed by 57%, with no sign wrong. With the phonons' own scattering they differed by 39%, with no sign wrong, in the 14 that gave a value. Most of the measurements are of films or were read off figures, and three doubtful ones were left out. Other studies of three of our worst misses, which we looked for only afterwards, differ from those used by up to tenfold and lie nearer to ours, so these figures may overstate our errors up to twofold.", "series": ["The Ba–Zn system: Hall coefficients"], "doubts": ["Some of these results are doubtful; see the notes after them."], "with_the_phonons'_scattering": "Its phonons weren't calculated, so its stability is unchecked too.", "Hall_coefficient_at_295_K_for_assumed_scattering_1e-10_m3_C": {"r²SCAN": {"equal_mean_free_paths": {"xx": -2.19, "xz": 0.515, "yy": -5.8, "zx": 0.515, "zz": -2.69, "mean": -3.56}, "equal_relaxation_times": {"xx": 1.74, "xz": 1.83, "yy": 1.65, "zx": 1.82, "zz": -0.056, "mean": 1.11}}, "PBEsol": {"equal_mean_free_paths": {"xx": 0.023, "xz": 0.756, "yy": -4.69, "zx": 0.777, "zz": -0.712, "mean": -1.79}, "equal_relaxation_times": {"xx": 2.25, "xz": 1.47, "yy": 2.6, "zx": 1.47, "zz": 0.812, "mean": 1.89}}, "LAK": {"equal_mean_free_paths": {"xx": -3.31, "xz": 0.879, "yy": -6.41, "zx": 0.878, "zz": -4.16, "mean": -4.63}, "equal_relaxation_times": {"xx": 1.12, "xz": 2.18, "yy": 1.05, "zx": 2.17, "zz": -1.02, "mean": 0.381}}, "HSE06": {"equal_mean_free_paths": {"xx": -3.87, "xz": 0.954, "yy": -5.7, "zx": 0.954, "zz": -4.81, "mean": -4.79}, "equal_relaxation_times": {"xx": 0.228, "xz": 1.99, "yy": 0.831, "zx": 1.99, "zz": -1.72, "mean": -0.221}}, "r²SCAN with spin–orbit coupling": {"equal_mean_free_paths": {"xx": -2.5, "xz": 0.653, "yy": -5.78, "zx": 0.649, "zz": -3.13, "mean": -3.8}, "equal_relaxation_times": {"xx": 2.02, "xz": 1.96, "yy": 2.12, "zx": 1.95, "zz": 0.095, "mean": 1.41}}}, "its_mean_for_equal_paths": {"sign": "All 5 methods with a value have it negative, though they share that assumption.", "range_across_methods_1e-10_m3_C": 3.0, "as_percent_of_their_mean_size": 81.0, "equal_times_give_the_opposite_sign_in": ["r²SCAN", "PBEsol", "LAK", "r²SCAN with spin–orbit coupling"]}, "from_that_mean": {"HSE06": {"sign": "as of electrons", "Hall_density_1e22_per_cm3": 1.3, "Hall_density_per_atom": 0.335, "Hall_mobility_for_each_nm_of_path_cm2_V_s": 2.26}}, "by_band_in_r²SCAN_for_equal_paths": {"about": "The bands near the Fermi level, upwards in energy, but for those with next to no part. Two that a screw axis sticks together on a face of the zone count as one.", "bands": [{"percent_of_the_conductivity": 0.8, "part_of_the_mean_Hall_coefficient_1e-10_m3_C": 0.406}, {"percent_of_the_conductivity": 44.5, "part_of_the_mean_Hall_coefficient_1e-10_m3_C": 8.24}, {"percent_of_the_conductivity": 44.4, "part_of_the_mean_Hall_coefficient_1e-10_m3_C": -10.1}, {"percent_of_the_conductivity": 10.4, "part_of_the_mean_Hall_coefficient_1e-10_m3_C": -2.12}]}, "magnetoresistance": {"about": "The rise of the resistivity in a field, in % and to no finer than 0.001, for equal paths. It depends only on the field times the path. A mean is over fields and currents along x, y and z. These values have no lab check.", "transverse_mean": {"r²SCAN": {"100 T nm": 3.9, "1000 T nm": 84.0}, "PBEsol": {"100 T nm": 3.8, "1000 T nm": 84.0}, "LAK": {"100 T nm": 3.7, "1000 T nm": 84.0}, "HSE06": {"100 T nm": 3.7, "1000 T nm": 87.0}, "r²SCAN with spin–orbit coupling": {"100 T nm": 3.4, "1000 T nm": 83.0}}, "longitudinal_mean": {"r²SCAN": {"100 T nm": 1.9, "1000 T nm": 26.0}, "PBEsol": {"100 T nm": 1.9, "1000 T nm": 28.0}, "LAK": {"100 T nm": 1.9, "1000 T nm": 25.0}, "HSE06": {"100 T nm": 2.0, "1000 T nm": 28.0}, "r²SCAN with spin–orbit coupling": {"100 T nm": 1.6, "1000 T nm": 25.0}}, "in_r²SCAN_at_100_T_nm": {"field along x": {"current along x": 1.8, "current along y": 3.7, "current along z": 3.5}, "field along y": {"current along x": 4.3, "current along y": 2.2, "current along z": 3.7}, "field along z": {"current along x": 4.1, "current along y": 3.9, "current along z": 1.8}}}, "Fermi_surface": {"r²SCAN": {"rho_lambda_1e-16_ohm_m2": {"xx": 20.8, "xz": 1.85, "yy": 25.7, "zx": 1.85, "zz": 19.0, "mean": 21.3}, "mean_speed_1e5_m_s": 5.56, "ballistic_conductance_1e15_S_m2": {"(001)": 0.385, "(100)": 0.335, "(010)": 0.32, "(110)": 0.327, "(101)": 0.374, "(011)": 0.365, "(111)": 0.361}}, "PBEsol": {"rho_lambda_1e-16_ohm_m2": {"xx": 19.4, "xz": 1.36, "yy": 24.2, "zx": 1.36, "zz": 18.1, "mean": 20.2}, "mean_speed_1e5_m_s": 5.17, "ballistic_conductance_1e15_S_m2": {"(001)": 0.403, "(100)": 0.363, "(010)": 0.338, "(110)": 0.348, "(101)": 0.394, "(011)": 0.383, "(111)": 0.382}}, "LAK": {"rho_lambda_1e-16_ohm_m2": {"xx": 21.3, "xz": 2.13, "yy": 26.4, "zx": 2.13, "zz": 19.2, "mean": 21.7}, "mean_speed_1e5_m_s": 5.69, "ballistic_conductance_1e15_S_m2": {"(001)": 0.38, "(100)": 0.326, "(010)": 0.312, "(110)": 0.318, "(101)": 0.367, "(011)": 0.36, "(111)": 0.354}}, "HSE06": {"rho_lambda_1e-16_ohm_m2": {"xx": 20.6, "xz": 1.93, "yy": 25.8, "zx": 1.93, "zz": 18.8, "mean": 21.2}, "mean_speed_1e5_m_s": 6.18, "ballistic_conductance_1e15_S_m2": {"(001)": 0.389, "(100)": 0.338, "(010)": 0.322, "(110)": 0.326, "(101)": 0.377, "(011)": 0.368, "(111)": 0.364}}, "r²SCAN with spin–orbit coupling": {"rho_lambda_1e-16_ohm_m2": {"xx": 21.5, "xz": 2.03, "yy": 26.4, "zx": 2.03, "zz": 19.5, "mean": 21.9}, "mean_speed_1e5_m_s": 5.54, "ballistic_conductance_1e15_S_m2": {"(001)": 0.375, "(100)": 0.323, "(010)": 0.311, "(110)": 0.316, "(101)": 0.363, "(011)": 0.355, "(111)": 0.351}}}, "at_0_K": {"Hall_coefficient_1e-10_m3_C": {"r²SCAN": {"equal_mean_free_paths": {"xx": -2.75, "xz": 1.29, "yy": -8.42, "zx": 1.29, "zz": -4.02, "mean": -5.06}, "equal_relaxation_times": {"xx": 1.32, "xz": 2.32, "yy": 0.967, "zx": 2.31, "zz": -0.952, "mean": 0.446}}}, "largest_change_of_a_component_with_finer_meshes_and_sheets_in_r²SCAN": {"equal_mean_free_paths": {"1e-10_m3_C": 0.012, "percent_of_the_largest_component": 0.1}, "equal_relaxation_times": {"1e-10_m3_C": 0.005, "percent_of_the_largest_component": 0.2}}}, "copper_calculated_likewise": {"Hall_coefficient_at_295_K_1e-10_m3_C": {"with_the_phonons'_scattering": {"r²SCAN": -0.399, "PBEsol": -0.389, "RPBE": -0.477}, "equal_mean_free_paths": {"r²SCAN": -0.357, "PBEsol": -0.358, "LAK": -0.35, "HSE06": -0.375}, "equal_relaxation_times": {"r²SCAN": -0.452, "PBEsol": -0.453, "LAK": -0.444, "HSE06": -0.472}}, "transverse_magnetoresistance_at_100_T_nm_percent": {"r²SCAN": 0.027, "PBEsol": 0.027, "LAK": 0.027, "HSE06": 0.028}}, "structure_in_r²SCAN": {"conventional_cell": {"lengths_A": [9.5542, 7.5416, 5.0545], "angles_deg": [90.0, 121.94, 90.0]}, "primitive_vectors_A": [[4.7771, -3.7708, 0.0], [4.7771, 3.7708, 0.0], [-2.6738, 0.0, 4.2894]], "fractional_sites": [["Ba", 0.8144, 0.1856, 0.25], ["Ba", 0.1856, 0.8144, 0.75], ["Zn", 0.7619, 0.5708, 0.9163], ["Zn", 0.4292, 0.2381, 0.5837], ["Zn", 0.2381, 0.4292, 0.0837], ["Zn", 0.5708, 0.7619, 0.4163]]}, "notes_on_the_results": {"doubts": ["In r²SCAN it relaxed from that space group into Imma (74).", "In HSE06 the program warned of a possible lower state, with a gap or unpaired spins, though true metals can get that warning too. None was searched for.", "The mean Hall coefficient's sign depends on the scattering: r²SCAN's for equal paths is the opposite of that for equal times, and so may be wrong.", "In r²SCAN its bands' parts of the mean Hall coefficient for equal paths nearly cancel, so unequal scattering could change even its sign."]}, "run_times": ["r²SCAN relaxation of the crystal, with a search for lower electronic states, in our DFT code (6 atoms): 588 s on 32 vCPUs (Intel Xeon).", "r²SCAN Fermi sheets at 295 K, with their orbits in a magnetic field, in our DFT code, in which at least one calculation stopped for want of memory: 241 s on 16 vCPUs (Intel Xeon).", "r²SCAN Fermi sheets at 295 K, with their orbits in a magnetic field, in our DFT code (6 atoms): 165 s on 16 vCPUs (Intel Xeon).", "r²SCAN Fermi sheets at 0 K, with their orbits in a magnetic field, in our DFT code, 2 runs (6 atoms): 65 to 110 s each on 16 vCPUs (Intel Xeon).", "PBEsol Fermi sheets at 295 K, with their orbits in a magnetic field, in our DFT code, in which at least one calculation stopped for want of memory: 114 s on 16 vCPUs (AMD EPYC).", "PBEsol Fermi sheets at 295 K, with their orbits in a magnetic field, in our DFT code (6 atoms): 32 s on 16 vCPUs (AMD EPYC).", "LAK Fermi sheets at 295 K, with their orbits in a magnetic field, in our DFT code, in which at least one calculation stopped for want of memory: 229 s on 16 vCPUs (Intel Xeon).", "LAK Fermi sheets at 295 K, with their orbits in a magnetic field, in our DFT code (6 atoms): 60 s on 16 vCPUs (Intel Xeon).", "HSE06 Fermi sheets at 295 K, with their orbits in a magnetic field, in our DFT code, in which at least one calculation stopped for want of memory: 325 s on 16 vCPUs (Intel Xeon).", "HSE06 Fermi sheets at 295 K, with their orbits in a magnetic field, in our DFT code (6 atoms): 38 s on 16 vCPUs (Intel Xeon).", "r²SCAN with spin–orbit coupling Fermi sheets at 295 K, with their orbits in a magnetic field, in our DFT code, in which at least one calculation stopped for want of memory: 257 s on 16 vCPUs (Intel Xeon).", "r²SCAN with spin–orbit coupling Fermi sheets at 295 K, with their orbits in a magnetic field, in our DFT code (6 atoms): 228 s on 16 vCPUs (Intel Xeon).", "r²SCAN Fermi sheets at 295 K, for the sum over their triangles, in our DFT code (6 atoms): 201 s on 16 vCPUs (AMD EPYC).", "PBEsol Fermi sheets at 295 K, for the sum over their triangles, in our DFT code (6 atoms): 33 s on 16 vCPUs (Intel Xeon).", "LAK Fermi sheets at 295 K, for the sum over their triangles, in our DFT code, 2 runs (6 atoms): 31 to 449 s each on 16 vCPUs (AMD EPYC).", "HSE06 Fermi sheets at 295 K, for the sum over their triangles, in our DFT code, 2 runs (6 atoms): 123 to 530 s each on 16 vCPUs (Intel Xeon).", "r²SCAN with spin–orbit coupling Fermi sheets at 295 K, for the sum over their triangles, in our DFT code (6 atoms): 195 s on 16 vCPUs (Intel Xeon)."]}